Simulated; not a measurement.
{"fragment": "Ir(MeCp)(chd)", "formula": "IrC12H15", "covered_by": "NH*, 9 in the cell, or 5.6 a nm²", "abbreviations": {"MeCp": "methylcyclopentadienyl, C6H7", "chd": "1,3-cyclohexadiene, C6H8"}, "face": "Ir(111)", "about": "Part of a network of reactions for the thermal atomic layer deposition of Ir on itself. The slab was cut from the crystal at rev-vdW-DF2's lattice (a = 3.859 Å), and is 11.1 Å thick, with its lowest 67% of atoms held. In rev-vdW-DF2's tests of this slab with Cl, CO and an adatom, a finer k-mesh than the energies' moved an energy of adsorption by up to 0.02 eV (1.0%), a wider cell (where the site was the same) by 0.05 eV (2.3%), and more held layers by 0.06 eV (2.9%), where the percentages are of those energies' mean size.", "method": "Plane-wave PAW DFT in our DFT code. rev-vdW-DF2 made the structures and vibrations, from starts that learned potentials proposed, and r²SCAN+rVV10, optB88-vdW and RPBE are single points on those structures. optB88-vdW is close kin to rev-vdW-DF2, so their agreement shows little. RPBE has no dispersion, so it binds large fragments too weakly, to the slab and to each other. A star marks what is adsorbed. Energies are electronic, with no zero-point energy unless they say so. PET-MAD ran with D3 dispersion. The slab is Ir150, with its lowest 100 atoms held, in a cell of 1.61 nm² by 32.5 Å, with a dipole correction. Its k-mesh is 2×2 shifted for structures and 3×3 shifted for energies, which are extrapolated from a Gaussian smearing of 0.2 eV. Each energy had a search for lower electronic states. rev-vdW-DF2's also tested for a magnet, and the other methods have spin only where it found one. In a bond or a structure the slab's atoms are marked (s) and the layer's (l), and z is from the slab's highest atom under the layer alone. Atoms count as bonded within 1.22 times the sum of their covalent radii plus 0.1 Å, and hollows of different stacking aren't told apart. Wavenumbers are with the slab held still, so by the reduced mass the stretch of a bond to one of its atoms is too low, by up to about half where that atom is much the lighter. The layer is held still too, so the stretch of a heavy atom's bond to one of its light atoms can be several times too low. The layer's copies are spectators, and whatever the equation names is added to them. Every structure has that same count, which stay whole on the slab but are arranged anew, and its energy is taken against the layer alone, as its own search arranged it, which needn't be the lowest way. What is added can squeeze the spectators into the rest of a small cell, which can cost more than on a wide face at this coverage. Only a metal atom that is added, bare or in a complex, may bond to spectators, and not if one of its ligands is their like. Any other bond to one counts as another species, and so as another step. Whether such a layer would form, or last at a process's temperature, isn't tested here.", "the_layer_alone_in_rev-vdW-DF2": {"copies_by_their_bonds": {"N to 3 Ir": 9}}, "known_errors": ["Against 9 binding energies of H, O and small molecules on Ru, Rh and Ir, derived from measurements, the mean absolute error was 0.33 eV (29% of the mean size) in rev-vdW-DF2, 0.49 (43%) in r²SCAN+rVV10, 0.33 (29%) in optB88-vdW and 0.29 (25%) in RPBE. In rev-vdW-DF2, all of them were too strong. RPBE's error is mostly that of NH₃ and two alkanes, which it binds too weakly or not at all. In rev-vdW-DF2, 7 differences between them of over 0.2 eV (0.61 on average) were 25% off, and 100% had the right sign. So rev-vdW-DF2 missed our pass mark (0.2 eV and 25%, with differences under 50% off and 85% right in sign). Trends between faces are barely tested. No measured case had a halogen, a precursor or a large ligand, or was on Mo or a compound.", "In all 26 whole reactions that were checked against tabulated enthalpies (of metal halides, carbonyls and RuO₄), all four methods put the way from the gaseous precursor to the film too far uphill, by a mean 1.6 to 1.9 eV a molecule (47% to 57% of the mean size). Their spread doesn't show this error, and how it's shared among the steps is unknown.", "That check is of clean faces. Among spectators only two values were checked, water's binding among O on Ru and CO's barrier to burning among O on Rh (with 0.44 of a layer, against the measured 0.5), and the mean absolute error was 0.18 eV (20% of the mean size) in rev-vdW-DF2, 0.33 (37%) in r²SCAN+rVV10, 0.18 (21%) in optB88-vdW and 0.27 (30%) in RPBE. These are too few for a pass.", "A lower arrangement may exist. A fragment that is no step's reactant has seldom had such a start.", "Of 161 random states and tops on covered faces, a search twice as long from another seed found one lower by over 0.1 eV for 29 (18%), by 1.12 eV at most, and only a higher one for 25. It found one for 1 of the 2 that had none.", "In 14 random cases with no spin in the narrower cells, VASP's r²SCAN+rVV10 gave the saddles' heights over their two ends within 0.008 eV of this program's on average (1.0% of their mean size), and 0.04 eV at worst."], "search": "The learned potential PET-MAD relaxed 56 starts, and then 32 changes to the lowest. The starts brought the free molecule down onto the layer or into a hole in it, or took its poses from the clean face, so a lower form may lie behind a barrier. Another learned potential relaxed the lowest again. DFT relaxed 4 of the proposed structures.", "reaction": "Ir(MeCp)(chd)(g) → Ir(MeCp)(chd)*", "its_energy_eV": {"covered": {"rev-vdW-DF2": -0.98, "r²SCAN+rVV10": -1.21, "optB88-vdW": -1.2, "RPBE": 0.34, "range": "1.55 eV, 166% of their mean size (0.23 eV without RPBE)", "signs": "differ, but only by RPBE's"}, "clean": {"rev-vdW-DF2": -1.18, "r²SCAN+rVV10": -1.57, "optB88-vdW": -1.26, "RPBE": 0.53}}, "rise_from_the_clean_face_eV": {"rev-vdW-DF2": 0.19, "r²SCAN+rVV10": 0.36, "optB88-vdW": 0.06, "RPBE": -0.2, "range": "0.56 eV, 277% of their mean size (0.30 eV without RPBE)", "signs": "differ, but only by RPBE's"}, "in_rev-vdW-DF2": {"bonded": "it lies clear of the slab", "bonded_on_the_clean_face": "C to 1 Ir", "bonds_to_the_slab_Å": "none, and the nearest contact is 2.81 Å", "own_bonds_Å": {"Ir1–C6": 2.22, "C2–C6": 1.5, "Ir1–C7": 2.27, "C6–C7": 1.44, "Ir1–C9": 2.27, "C7–C9": 1.43, "Ir1–C11": 2.21, "C9–C11": 1.43, "Ir1–C13": 2.2, "C6–C13": 1.45, "C11–C13": 1.44, "Ir1–C15": 2.12, "Ir1–C17": 2.12, "C15–C17": 1.44, "Ir1–C19": 2.15, "C17–C19": 1.45, "C19–C21": 1.52, "C21–C24": 1.54, "Ir1–C27": 2.16, "C15–C27": 1.45, "C24–C27": 1.52}, "bader_charge_e": -0.04, "bader_charges_e": {"Ir1": 0.48, "C2": 0.03, "C6": -0.09, "C7": -0.1, "C9": -0.09, "C11": -0.11, "C13": -0.14, "C15": -0.11, "C17": -0.11, "C19": -0.08, "C21": 0.04, "C24": 0.04, "C27": -0.09}, "work_function_eV": {"the_layer_alone": 3.59, "with_it": 3.51}, "wavenumbers_cm-1": "22 28 33 40 49 66 75 110 128 164 187 210 260 301 315 353 383 400 411 454 516 565 581 600 617 640 786 800 810 816 837 843 855 860 867 884 886 903 925 965 991 994 1010 1018 1024 1029 1037 1045 1080 1112 1158 1210 1213 1220 1236 1290 1304 1321 1355 1369 1374 1377 1391 1394 1427 1433 1439 1451 1452 2862 2877 2916 2929 2941 2972 3003 3006 3009 3071 3081 3084 3126 3132 3149", "to_the_nearest_spectators_Å": ["H26–H(l) 2.42", "H23–H(l) 2.47", "H12–H(l) 2.75"], "structure_Å": "Ir1 0.00 0.00 4.82; C2 2.77 1.47 3.69; H3 2.29 1.81 2.77; H4 3.83 1.28 3.45; H5 2.73 2.28 4.44; C6 2.13 0.23 4.22; C7 2.13 -0.21 5.59; H8 2.52 0.35 6.43; C9 1.49 -1.49 5.65; H10 1.32 -2.08 6.56; C11 1.09 -1.86 4.33; H12 0.61 -2.78 4.03; C13 1.51 -0.81 3.43; H14 1.43 -0.83 2.34; C15 -1.17 1.37 5.94; H16 -0.79 1.80 6.87; C17 -1.82 0.09 5.90; H18 -1.97 -0.51 6.80; C19 -2.10 -0.37 4.56; H20 -2.41 -1.42 4.47; C21 -2.77 0.56 3.56; H22 -2.65 0.16 2.54; H23 -3.86 0.60 3.75; C24 -2.14 1.96 3.66; H25 -1.82 2.32 2.66; H26 -2.87 2.70 4.03; C27 -0.95 1.93 4.62; H28 -0.28 2.79 4.57; H(l) -4.12 3.52 2.12; H(l) -5.47 -0.36 2.15; H(l) -1.41 -2.63 2.17"}, "notes": ["Ir(MeCp)(chd)* is bound differently on the clean face (C to 1 Ir), so the two faces' values are of unlike states."], "run_times": ["a search for a fragment's layers with the learned potential PET-MAD (200 atoms): 5,851 s on 16 vCPUs (AMD EPYC).", "anneals by molecular dynamics, and relaxations with a learned potential, and not DFT (168 atoms): 184 s on one shared H100.", "relaxations with a learned potential, and not DFT, 2 runs (168 to 196 atoms): 2 to 4 s each on one shared H100.", "rev-vdW-DF2 relaxation of a slab in our DFT code, 8 runs (168 to 196 atoms): 226 to 2,703 s each on 16 vCPUs (AMD EPYC, Intel Xeon).", "a run of our DFT code that needed more memory, 3 runs (168 to 196 atoms): 299 to 1,498 s each on 16 vCPUs (AMD EPYC, Intel Xeon).", "rev-vdW-DF2 single point on a slab in our DFT code, with a search for lower electronic states, 3 runs (168 to 196 atoms): 878 to 1,170 s each on 32 vCPUs (AMD EPYC, Intel Xeon).", "a search for a fragment's poses with the learned potential PET-MAD (178 atoms): 1,003 s on 16 vCPUs (AMD EPYC).", "a search for a fragment's poses among spectators with the learned potential PET-MAD (196 atoms): 885 s on 16 vCPUs (Intel Xeon).", "r²SCAN+rVV10 single point on a slab in our DFT code, with a search for lower electronic states, 2 runs (168 to 196 atoms): 865 to 1,887 s each on 16 vCPUs (AMD EPYC, Intel Xeon).", "optB88-vdW single point on a slab in our DFT code, with a search for lower electronic states, 2 runs (168 to 196 atoms): 313 to 363 s each on 16 vCPUs (AMD EPYC, Intel Xeon).", "RPBE single point on a slab in our DFT code, with a search for lower electronic states, 2 runs (168 to 196 atoms): 285 to 773 s each on 16 vCPUs (AMD EPYC, Intel Xeon).", "rev-vdW-DF2 single point on a slab in our DFT code, with a search for lower electronic states (168 atoms): 105 s on 16 vCPUs (AMD EPYC).", "rev-vdW-DF2 force constants of an adsorbate by finite differences in our DFT code, 5 runs (196 atoms): 2,610 to 6,342 s each on 16 vCPUs (AMD EPYC, Intel Xeon)."]}